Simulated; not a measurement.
{"material": "amorphous Ga₀.₈Ta₀.₂O₁.₇ on GaN", "family": "amorphous insulators on GaN and silicon carbide", "design": {"channel": "GaN", "host": "Ga", "guest": "Ta", "share": 0.2, "nitrogen": 0}, "what": "one cell of amorphous Ga₀.₈Ta₀.₂O₁.₇", "formula": "Ga35Ta9O75", "method": "Quenched from the melt with the learned potential PET-MAD, which also gave the vibrations, and relaxed with its cell in r²SCAN (our DFT code). The gap with vibrations is from one snapshot, so its difference from the gap at rest is noisy. A gap is at Γ. It passes over one filled level for every 20 anions, and up to as many empty ones that are spread over fewer than ten atoms. The optical permittivity is from r²SCAN in VASP.", "check_against_measurements": {"summary": "Barriers for holes were compared with 18 photoemission values from three groups, mostly of simple oxides on GaN. A change of insulator within one group's values was 0.63 eV off, against 1.03 eV for predicting no change, but among the metal oxides alone it was hardly better than predicting no change. Barriers for electrons failed the same check (1.6 eV off, no better than no change), and oxynitrides, the interface's own dipole and the other properties are unchecked.", "properties": {"barrier for holes": {"bar": "missed, with an error in a change of 0.63 eV, where 0.5 was allowed and predicting no change gives 1.03", "least_change_taken_as_resolved": "0.65 eV"}}, "failed": {"barrier for electrons": "an error in a change of 1.63 eV, against a bar of 0.50 and 1.60 for predicting no change"}}, "known_limit": "Against 12 measured cases on GaN and SiC, ten of this method's conduction edges were within about 0.8 eV, as often high as low. MgO's was about 3 eV too low, and that of an oxide of Al and Ti 1.5 eV too high. So a change in the barrier for electrons between insulators was no better than predicting none.", "caveats": ["By our own rule, a cell is partly crystallised if its cations' strongest Bragg peak is over half a perfect crystal's. Glassy ones have 0.15 to 0.4 of it, and some lie between.", "The hybrid's gaps of these glasses can miss those of real films by about 2 eV either way. Silica's is 9.9 eV against a measured 8.9 (Afanas'ev and Stesmans, 2000), and MgO's barriers on GaN are 2.3 eV for holes and 0.1 for electrons, against a measured 1.2 and 2.8 (Supardan and colleagues, 2019)."], "quench_ps": 13.8, "partly_crystallised": false, "density_g_cm3": 5.326, "optical_permittivity_zz": 3.34, "gap_ev": {"r2scan": 3.168, "hse06": 4.342, "dielectric_dependent_pbe0": 5.59, "dielectric_dependent_pbe0_with_vibrations": 5.387}, "cations": {"Ga": {"anions_around": 4.343, "median_bond_angstrom": 1.872}, "Ta": {"anions_around": 5.222, "median_bond_angstrom": 1.925}}, "largest_force_left_ev_angstrom": 0.031, "structure_from_learned_potential": {"lattice_angstrom": [[11.786, 0.0, 0.0], [0.0, 11.786, 0.0], [0.0, 0.0, 11.786]], "sites_fractional": [["O", 0.57, 0.5024, 0.0874], ["O", 0.4677, 0.1753, 0.758], ["O", 0.6365, 0.6076, 0.843], ["O", 0.793, 0.6252, 0.6682], ["Ga", 0.3161, 0.1849, 0.7232], ["Ga", 0.3479, 0.748, 0.585], ["Ga", 0.1056, 0.3048, 0.2488], ["Ga", 0.4738, 0.3579, 0.3213], ["O", 0.7112, 0.5772, 0.4467], ["O", 0.8266, 0.0268, 0.8574], ["O", 0.2201, 0.9906, 0.077], ["Ga", 0.3391, 0.9065, 0.1549], ["Ta", 0.0004, 0.3607, 0.473], ["O", 0.9947, 0.1928, 0.1995], ["Ga", 0.6819, 0.3883, 0.1187], ["Ga", 0.7413, 0.6923, 0.9281], ["Ga", 0.7616, 0.3353, 0.6546], ["O", 0.5774, 0.6408, 0.2862], ["O", 0.4484, 0.6731, 0.9754], ["Ga", 0.4342, 0.0772, 0.343], ["O", 0.2983, 0.0539, 0.4166], ["Ga", 0.1125, 0.0506, 0.6876], ["O", 0.9985, 0.0249, 0.0366], ["Ga", 0.8884, 0.3792, 0.9142], ["O", 0.1745, 0.6088, 0.3187], ["O", 0.0775, 0.0045, 0.5342], ["Ga", 0.7629, 0.9087, 0.747], ["O", 0.0204, 0.1692, 0.7431], ["O", 0.1558, 0.2923, 0.4021], ["O", 0.0435, 0.9434, 0.7947], ["O", 0.7374, 0.41, 0.9612], ["O", 0.4069, 0.3321, 0.1745], ["O", 0.4124, 0.7666, 0.7265], ["Ga", 0.0963, 0.0669, 0.161], ["O", 0.3379, 0.3405, 0.5729], ["O", 0.4051, 0.5031, 0.7342], ["O", 0.2524, 0.8664, 0.5628], ["O", 0.3637, 0.1674, 0.982], ["O", 0.4474, 0.779, 0.4662], ["Ga", 0.5754, 0.6772, 0.4479], ["Ga", 0.276, 0.2245, 0.4754], ["Ga", 0.2755, 0.6987, 0.2473], ["O", 0.1787, 0.4006, 0.1445], ["Ta", 0.5322, 0.6551, 0.1212], ["O", 0.0904, 0.798, 0.4091], ["O", 0.9947, 0.5472, 0.4894], ["O", 0.4449, 0.4742, 0.4172], ["O", 0.4804, 0.8217, 0.1668], ["Ga", 0.6162, 0.904, 0.213], ["O", 0.2403, 0.061, 0.7966], ["Ga", 0.0877, 0.3155, 0.7494], ["Ga", 0.8673, 0.1723, 0.8], ["Ta", 0.192, 0.9279, 0.4306], ["O", 0.8628, 0.9865, 0.3932], ["O", 0.7179, 0.8343, 0.3095], ["O", 0.2193, 0.7244, 0.8765], ["O", 0.5215, 0.0336, 0.5762], ["O", 0.6195, 0.3822, 0.2794], ["Ga", 0.1397, 0.7214, 0.011], ["Ga", 0.123, 0.4442, 0.0038], ["O", 0.9511, 0.661, 0.2386], ["Ta", 0.9185, 0.5563, 0.1187], ["O", 0.9507, 0.4032, 0.0716], ["Ga", 0.5369, 0.9092, 0.4925], ["O", 0.8593, 0.6094, 0.9869], ["O", 0.3837, 0.9121, 0.9396], ["O", 0.9476, 0.2124, 0.4661], ["O", 0.4866, 0.3706, 0.9076], ["O", 0.663, 0.7184, 0.0603], ["Ga", 0.3253, 0.4574, 0.1245], ["O", 0.2791, 0.4778, 0.9723], ["O", 0.2861, 0.6076, 0.5543], ["O", 0.781, 0.5062, 0.1918], ["Ga", 0.2825, 0.0335, 0.9404], ["Ga", 0.3439, 0.1891, 0.1376], ["O", 0.3754, 0.5896, 0.1887], ["O", 0.2466, 0.3065, 0.7985], ["Ga", 0.6805, 0.5198, 0.3108], ["O", 0.8885, 0.7261, 0.456], ["O", 0.088, 0.0121, 0.3119], ["O", 0.2511, 0.7676, 0.1077], ["O", 0.8121, 0.8186, 0.8676], ["O", 0.6511, 0.8031, 0.5187], ["Ga", 0.6481, 0.5827, 0.6846], ["Ga", 0.6737, 0.0229, 0.9492], ["O", 0.8408, 0.4022, 0.5357], ["Ta", 0.7974, 0.8555, 0.449], ["Ga", 0.5933, 0.0931, 0.6972], ["Ga", 0.8433, 0.5735, 0.5349], ["Ga", 0.3463, 0.42, 0.8454], ["O", 0.5528, 0.9795, 0.3492], ["O", 0.7423, 0.2519, 0.1477], ["O", 0.6345, 0.169, 0.9361], ["Ta", 0.3695, 0.767, 0.877], ["Ga", 0.8828, 0.23, 0.1039], ["O", 0.5315, 0.5963, 0.5823], ["O", 0.8106, 0.9186, 0.6063], ["Ga", 0.6181, 0.4496, 0.8715], ["O", 0.8983, 0.2244, 0.9496], ["O", 0.001, 0.411, 0.3159], ["O", 0.4114, 0.0559, 0.1886], ["O", 0.2233, 0.1523, 0.6069], ["O", 0.8734, 0.3336, 0.763], ["Ga", 0.4953, 0.2142, 0.9093], ["Ta", 0.3902, 0.4905, 0.571], ["O", 0.0473, 0.4083, 0.8733], ["O", 0.6816, 0.9639, 0.0869], ["O", 0.6443, 0.4222, 0.7129], ["Ta", 0.9572, 0.9254, 0.9219], ["O", 0.4189, 0.2268, 0.3853], ["O", 0.0094, 0.7973, 0.9945], ["Ga", 0.9847, 0.0723, 0.4191], ["Ta", 0.0348, 0.6563, 0.3752], ["O", 0.079, 0.586, 0.0582], ["O", 0.2022, 0.1852, 0.1901], ["O", 0.6253, 0.9696, 0.7986], ["O", 0.2851, 0.8512, 0.3037], ["O", 0.7294, 0.181, 0.6915], ["O", 0.0826, 0.3741, 0.6088]]}, "structure_after_r2scan": {"lattice_angstrom": [[12.131, -0.33, 0.104], [-0.33, 12.079, -0.108], [0.104, -0.108, 11.222]], "sites_fractional": [["O", 0.5736, 0.5306, 0.0714], ["O", 0.4652, 0.1757, 0.7511], ["O", 0.633, 0.6114, 0.859], ["O", 0.7813, 0.6305, 0.6704], ["Ga", 0.3169, 0.1796, 0.7362], ["Ga", 0.3578, 0.7515, 0.5758], ["Ga", 0.1022, 0.2893, 0.2506], ["Ga", 0.4795, 0.3471, 0.3171], ["O", 0.71, 0.5763, 0.436], ["O", 0.8239, 0.0383, 0.8507], ["O", 0.2097, 0.9751, 0.0692], ["Ga", 0.3376, 0.9058, 0.1517], ["Ta", 0.9694, 0.3548, 0.4971], ["O", 0.9967, 0.1623, 0.2315], ["Ga", 0.7328, 0.3481, 0.1424], ["Ga", 0.7291, 0.7108, 0.9337], ["Ga", 0.7398, 0.3263, 0.6751], ["O", 0.5805, 0.6464, 0.2832], ["O", 0.4369, 0.6718, 0.9709], ["Ga", 0.4424, 0.0704, 0.3534], ["O", 0.3066, 0.0516, 0.4295], ["Ga", 0.1169, 0.0558, 0.6893], ["O", 0.9657, 0.0206, 0.0566], ["Ga", 0.8927, 0.3633, 0.9299], ["O", 0.1535, 0.619, 0.3084], ["O", 0.0908, 0.0097, 0.5346], ["Ga", 0.7562, 0.928, 0.7351], ["O", 0.0417, 0.1752, 0.752], ["O", 0.1517, 0.2196, 0.3838], ["O", 0.0275, 0.9578, 0.7979], ["O", 0.7435, 0.3961, 0.9841], ["O", 0.3847, 0.3332, 0.1841], ["O", 0.4178, 0.7664, 0.7261], ["Ga", 0.1023, 0.0548, 0.1562], ["O", 0.3157, 0.3617, 0.5263], ["O", 0.3976, 0.4914, 0.7271], ["O", 0.2668, 0.8633, 0.5654], ["O", 0.3701, 0.1595, 0.9776], ["O", 0.463, 0.7716, 0.4562], ["Ga", 0.5905, 0.6786, 0.4557], ["Ga", 0.2786, 0.2154, 0.4669], ["Ga", 0.269, 0.6994, 0.2461], ["O", 0.1644, 0.4105, 0.164], ["Ta", 0.5212, 0.6657, 0.1211], ["O", 0.0951, 0.7947, 0.4373], ["O", 0.9737, 0.5526, 0.4883], ["O", 0.4836, 0.4687, 0.4128], ["O", 0.4763, 0.8287, 0.1603], ["Ga", 0.623, 0.9028, 0.1891], ["O", 0.2417, 0.0503, 0.7928], ["Ga", 0.1136, 0.3177, 0.748], ["Ga", 0.9029, 0.1681, 0.8165], ["Ta", 0.1979, 0.9265, 0.437], ["O", 0.9026, 0.9887, 0.3802], ["O", 0.7277, 0.8567, 0.2921], ["O", 0.2149, 0.7308, 0.86], ["O", 0.5051, 0.0206, 0.5535], ["O", 0.6175, 0.3764, 0.2509], ["Ga", 0.1354, 0.7288, 0.0006], ["Ga", 0.1143, 0.4502, 0.0132], ["O", 0.9508, 0.6739, 0.2327], ["Ta", 0.9113, 0.5718, 0.1117], ["O", 0.9526, 0.4235, 0.0735], ["Ga", 0.5501, 0.9026, 0.4696], ["O", 0.8409, 0.6316, 0.9896], ["O", 0.3856, 0.9127, 0.9462], ["O", 0.9482, 0.204, 0.4959], ["O", 0.4837, 0.3725, 0.9221], ["O", 0.6495, 0.7514, 0.0658], ["Ga", 0.311, 0.4584, 0.1414], ["O", 0.2728, 0.4784, 0.9818], ["O", 0.3042, 0.6105, 0.5332], ["O", 0.791, 0.4959, 0.2022], ["Ga", 0.2887, 0.0258, 0.9399], ["Ga", 0.3321, 0.1876, 0.1378], ["O", 0.37, 0.5935, 0.1988], ["O", 0.2576, 0.3046, 0.8073], ["Ga", 0.6633, 0.5208, 0.2936], ["O", 0.8843, 0.7407, 0.4444], ["O", 0.1127, 0.9955, 0.3046], ["O", 0.2549, 0.7632, 0.0959], ["O", 0.8033, 0.8319, 0.8597], ["O", 0.6629, 0.8138, 0.511], ["Ga", 0.6437, 0.5722, 0.6989], ["Ga", 0.6719, 0.0451, 0.9352], ["O", 0.8234, 0.4025, 0.5531], ["Ta", 0.8123, 0.8726, 0.4329], ["Ga", 0.5759, 0.0945, 0.6718], ["Ga", 0.8285, 0.5703, 0.5349], ["Ga", 0.3535, 0.4211, 0.8588], ["O", 0.5572, 0.9809, 0.3273], ["O", 0.7706, 0.215, 0.1823], ["O", 0.6305, 0.1839, 0.9469], ["Ta", 0.3635, 0.7683, 0.879], ["Ga", 0.8868, 0.1503, 0.1194], ["O", 0.5375, 0.5977, 0.5898], ["O", 0.8194, 0.9392, 0.5952], ["Ga", 0.62, 0.4626, 0.9214], ["O", 0.9143, 0.2177, 0.9743], ["O", 0.0057, 0.38, 0.339], ["O", 0.3894, 0.0587, 0.1944], ["O", 0.224, 0.1718, 0.6149], ["O", 0.8565, 0.306, 0.7767], ["Ga", 0.4987, 0.2225, 0.907], ["Ta", 0.3936, 0.4941, 0.5583], ["O", 0.0503, 0.3956, 0.8745], ["O", 0.6973, 0.98, 0.0711], ["O", 0.6472, 0.424, 0.7476], ["Ta", 0.9398, 0.9192, 0.9231], ["O", 0.4307, 0.2197, 0.3884], ["O", 0.0133, 0.8085, 0.9887], ["Ga", 0.0179, 0.095, 0.4023], ["Ta", 0.0245, 0.6672, 0.383], ["O", 0.0692, 0.5952, 0.0411], ["O", 0.1836, 0.1915, 0.135], ["O", 0.6227, 0.9845, 0.7842], ["O", 0.2853, 0.8471, 0.3048], ["O", 0.6922, 0.1869, 0.6434], ["O", 0.0787, 0.3814, 0.6105]]}, "run_times": ["r²SCAN and HSE06 on the channel's crystal in our DFT code (4 atoms): 11 s on 16 vCPUs (Intel Xeon).", "melt, quench and vibrations of the glass with PET-MAD, 6 runs (119 atoms): 1,304 to 4,100 s each on 4 vCPUs (AMD EPYC, Intel Xeon).", "r²SCAN relaxation of the glass in our DFT code, 6 runs (119 atoms): 457 to 924 s each on 16 vCPUs (AMD EPYC, Intel Xeon).", "levels of the glass in our DFT code, once with HSE06 and twice with dielectric-dependent PBE0, 6 runs (119 atoms): 410 to 1,255 s each on 16 vCPUs (AMD EPYC, Intel Xeon).", "melt and quench of the insulator on the channel with PET-MAD, 10 runs (296 atoms): 1,293 to 9,352 s each on 16 vCPUs (AMD EPYC).", "r²SCAN relaxation of the stack in our DFT code, 10 runs (386 atoms): 459 to 924 s each on 16 vCPUs (Intel Xeon)."]}